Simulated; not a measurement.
{"formula": "Mg5In6Bi", "space_group": "Immm", "property": "Bader charges", "method": {"name": "r²SCAN, with Bader's analysis of the density", "program": "our DFT code", "known_error": "In our tests on over 100 crystals, our DFT code's and VASP's mean charges of an element differed by 0.01 e in the median, and by about 0.3 e at most, in perchlorates, where our DFT code's match a calculation with all the electrons."}, "notes": ["Sites are numbered by element in the order of the structure's list, and are given only where an element's atoms differ by 0.05 e or more.", "A Bader charge is not an oxidation state: in a salt it's usually smaller, and in an alloy it also counts how the atoms share the space.", "Our own script averages the atoms' charges, and gives any maximum of the density on a bond between two like atoms of a non-metal or metalloid to those atoms.", "Electrons between the atoms, as in an electride, count as an atom's unless the density has a maximum there.", "The values leave out spin–orbit coupling."], "structure": {"cell": {"a": 4.638, "b": 9.054, "c": 13.69}, "sites": [["Mg", "2a", 0, 0, 0], ["Mg", "4i", 0, 0, 0.342], ["Mg", "4j", 0.5, 0, 0.1747], ["In", "4h", 0, 0.2743, 0.5], ["In", "8l", 0, 0.2363, 0.1717], ["Bi", "2d", 0.5, 0, 0.5]], "relaxed_in": "r²SCAN", "starting_structure": "a calculated one from the Alexandria database"}, "values": {"mean_charges_e": {"Mg": 1.4, "In": -1.03, "Bi": -0.85}, "charges_of_unlike_sites_e": {"In1": -0.91, "In2": -1.08}, "mean_basin_volumes_Å3": {"Mg": 8.7, "In": 34.7, "Bi": 36.2}}, "ground_state": {"method": "r²SCAN", "program": "our DFT code", "energy_above_hull_meV_per_atom": 75, "magnetic_order": "none"}, "run_times": {"this_property": ["Our DFT code, r²SCAN single point with Bader charges (12 atoms, 324 k-points): 15 s on 16 vCPUs (AMD EPYC)."]}}